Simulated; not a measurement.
{"formula": "K3NaU3S8", "space_group": "R-3m", "property": "orbital make-up of the electronic states", "method": {"name": "r²SCAN+rVV10, with Löwdin's projections of the states", "program": "our DFT code", "known_error": "In our tests on 61 crystals, our DFT code and VASP agreed within 0.05 eV on a centre and 1 point on a share nine times in ten, but another choice of orbitals often changes a share by 10 to 60% of itself, and typically moves a centre by 0.1 eV, or by 0.3 for an early metal's d and 0.7 for a metal's p."}, "notes": ["Our DFT code projects the states on free atoms' orbitals, made orthogonal by Löwdin's method, and our own script averages over energy, so counts and shares are approximate.", "A shell's centre is the mean energy of the middle 80% of its filled states, over all its element's atoms, and its marks are the means around their 10% and 90% points. Its count includes its share of the bonds, so a formally empty shell has one too.", "Energies are from the valence-band top, and states are counted down to −12 eV, or −17 for K 3p, U 6d and S 3p. A shell may have gaps between its marks, so its centre is a mean and needn't be a level. Weight in a distant band can pull a mark far out, and the centre too.", "In reality the 5f states of U are much changed by spin–orbit coupling and by correlation, which are left out, so their figures are only a rough guide.", "The shares of the highest filled and the lowest empty state are means over any states that are degenerate with them. Those within 0.3 eV can differ, since a flatter band nearby can outweigh that state.", "The rest of the states lies in shells that aren't named, such as most elements' outer s, or in no orbital, as between the atoms. Most metals' empty p shells aren't projected on, so their neighbours' counts and shares take in part of that weight.", "The d shell of U is wide enough to take in part of the neighbours' states, so its weight in the filled states can be too high.", "The remaining notes are on the crystal's structure and ground state.", "A partly filled 5f shell has several states in r²SCAN, and a calculation can end in one that is up to 0.1 eV per atom above the lowest, with another gap and another ranking of the magnetic orders.", "The ground state's moments on uranium are the spins alone, without the orbital moments that spin–orbit coupling brings. The real moments on uranium, and their order, may be quite different, or they may vanish.", "r²SCAN puts the filled 5f levels of uranium too high and the empty ones too low, so the real gap may be much wider than r²SCAN's.", "r²SCAN+rVV10 can choose the wrong magnetic order, or give one to a crystal that really has none."], "caution": "The crystal's structure or ground state is in some doubt; see the notes after the results.", "values": {"filled_shells": {"K 3p": {"electrons_per_atom": 6.0, "centre_eV": -14.28, "lower_mark_eV": -14.4, "upper_mark_eV": -14.1}, "U 6d": {"electrons_per_atom": 2.4, "centre_eV": null, "lower_mark_eV": null, "upper_mark_eV": -2.4}, "U 5f": {"electrons_per_atom": 2.9, "centre_eV": -0.97, "lower_mark_eV": -2.7, "upper_mark_eV": -0.1}, "S 3p": {"electrons_per_atom": 4.7, "centre_eV": -2.83, "lower_mark_eV": -4.0, "upper_mark_eV": -1.8}}, "shares_within_0.3_eV_of_the_valence_band_top_percent": {"U 5f": 85, "S 3p": 6, "U 6d": 6, "the rest": 2}, "shares_within_0.3_eV_of_the_conduction_band_bottom_percent": {"U 5f": 80, "S 3p": 8, "U 6d": 8, "the rest": 3}, "shares_of_the_highest_filled_state_percent": {"U 5f": 92, "S 3p": 6, "the rest": 2}, "shares_of_the_lowest_empty_state_percent": {"U 5f": 86, "U 6d": 8, "S 3p": 3, "the rest": 2}, "other_spins_edge_below_the_valence_band_top_eV": 1.41, "other_spins_edge_above_the_conduction_band_bottom_eV": 0.92, "top_and_bottom_have_opposite_spins": false}, "structure": {"cell": {"a": 8.104, "c": 21.638}, "sites": [["K", "9d", 0.5, 0, 0.5], ["Na", "3a", 0, 0, 0], ["U", "9e", 0.5, 0, 0], ["S", "6c", 0, 0, 0.2642], ["S", "18h", 0.1562, 0.8438, 0.6001]], "relaxed_in": "r²SCAN+rVV10", "starting_structure": "a calculated one from the Alexandria database"}, "ground_state": {"method": "r²SCAN+rVV10", "program": "our DFT code", "energy_above_hull_meV_per_atom": 39, "magnetic_order": "ferromagnetic", "kind_of_order_is_decided_in_this_method": false}, "notes_on_the_results": {"notes": ["Part of U 6d lies far down, among the s bands, which pull its lower mark down to −12.6 eV, and can pull its centre too, which comes out at −4.84 eV, so neither is given as a value.", "The highest energy at which K 3p holds most of the states is −14.16 eV, and the next band begins 0.55 eV above that.", "The remaining notes are on the crystal's structure and ground state.", "The magnetic order is undecided, since the lowest states are too close to rank with confidence."]}, "run_times": {"this_property": ["Our DFT code, r²SCAN+rVV10 single point with density of states (15 atoms, 5×5×5 k-mesh, 9×9×9 k-mesh for the density of states, spin-polarised): 75 s on 16 vCPUs (Intel Xeon)."]}}